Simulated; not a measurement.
{"formula": "NbV3Pd12", "space_group": "P4/mmm", "property": "orbital make-up of the electronic states", "method": {"name": "r²SCAN, with Löwdin's projections of the states", "program": "our DFT code", "known_error": "In our tests on 61 crystals, our DFT code and VASP agreed within 0.05 eV on a centre and 1 point on a share nine times in ten, but another choice of orbitals often changes a share by 10 to 60% of itself, and typically moves a centre by 0.1 eV, or by 0.3 for an early metal's d and 0.7 for a metal's p."}, "notes": ["Our DFT code projects the states on free atoms' orbitals, made orthogonal by Löwdin's method, and our own script averages over energy, so counts and shares are approximate.", "A shell's centre is the mean energy of the middle 80% of its filled states, over all its element's atoms, and its marks are the means around their 10% and 90% points. Its count includes its share of the bonds, so a formally empty shell has one too.", "Energies are from the Fermi level, and states are counted down to −12 eV, or −17 for Nb 4d and V 3d. A shell may have gaps between its marks, so its centre is a mean and needn't be a level. Weight in a distant band can pull a mark far out, and the centre too.", "Densities of states are of both spins, and are converged to about 5%, except beside narrow peaks and in dips. Those at the Fermi level are averaged over about 0.1 eV, so beside a steep edge they take in its tail.", "The rest of the states lies in shells that aren't named, such as most elements' outer s, or in no orbital, as between the atoms. Most metals' empty p shells aren't projected on, so their neighbours' counts and shares take in part of that weight.", "The remaining notes are on the crystal's structure and ground state.", "r²SCAN can give a metal moments that are too large, or that the real one lacks, and can choose the wrong order."], "values": {"filled_shells": {"Nb 4d": {"electrons_per_atom": 4.0, "centre_eV": -3.57, "lower_mark_eV": -5.7, "upper_mark_eV": -0.9}, "V 3d": {"electrons_per_atom": 3.6, "centre_eV": -1.92, "lower_mark_eV": -4.7, "upper_mark_eV": -0.3}, "Pd 4d": {"electrons_per_atom": 9.3, "centre_eV": -3.32, "lower_mark_eV": -5.2, "upper_mark_eV": -1.3}}, "states_at_the_fermi_level_per_eV_per_atom": 0.44, "mean_states_per_eV_per_atom_in_ranges_from_the_fermi_level": {"−1.5 to 0 eV": 0.91, "−0.3 to 0 eV": 0.58, "0 to 0.3 eV": 0.69, "0 to 1.5 eV": 0.81}, "shares_at_the_fermi_level_percent": {"V 3d": 49, "Pd 4d": 28, "Nb 4d": 8, "the rest": 15}, "states_at_the_fermi_level_per_eV_per_atom_of_its_element": {"Nb 4d": 0.56, "V 3d": 1.15, "Pd 4d": 0.16}}, "structure": {"cell": {"a": 3.904, "c": 15.594}, "sites": [["Nb", "1a", 0, 0, 0], ["V", "1b", 0, 0, 0.5], ["V", "2g", 0, 0, 0.2584], ["Pd", "1c", 0.5, 0.5, 0], ["Pd", "1d", 0.5, 0.5, 0.5], ["Pd", "2h", 0.5, 0.5, 0.2498], ["Pd", "4i", 0, 0.5, 0.1241], ["Pd", "4i", 0, 0.5, 0.3753]], "relaxed_in": "r²SCAN", "starting_structure": "a calculated one from the Alexandria database"}, "ground_state": {"method": "r²SCAN", "program": "our DFT code", "energy_above_hull_meV_per_atom": 8, "magnetic_order": "antiferromagnetic"}, "notes_on_the_results": {"notes": ["Within 1.5 eV of the Fermi level the density of states, per eV and atom and averaged over about 0.1 eV, is highest (1.16) at −1.40 eV. Within 1.5 eV of the Fermi level it is lowest (0.43) at −0.05 eV."]}, "run_times": {"this_property": ["Our DFT code, r²SCAN single point with density of states (32 atoms, 7×7×7 k-mesh, 12×12×12 k-mesh for the density of states, spin-polarised): 10 min on 16 vCPUs (Intel Xeon)."]}}